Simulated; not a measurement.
{"formula": "BaCu5In2", "space_group": "Immm", "property": "electric field gradients and quadrupole couplings", "method": {"name": "r²SCAN", "program": "dft", "known_error": "In our tests on 74 crystals, 83 quadrupole couplings of various elements lay typically 10% from the measured ones, and within 25% four times in five, though small ones can be far off."}, "notes": ["The gradients are for atoms at rest. Vzz is the tensor's principal value of largest size. A coupling is the size of eQVzz/h, for the isotope's tabulated quadrupole moment Q (Stone, IAEA, INDC(NDS)-0833, 2021). A site's number counts its element's sites in the structure's order.", "Spin–orbit coupling is left out, which can move the gradients at and beside In. In our tests it moved some heavy elements' by next to nothing, and Bi's in Bi₂Se₃ by over half."], "caution": "Some of these results are doubtful; see the notes after them.", "values": {"sites": {"Ba": {"Vzz_1e21_V_per_m2": -6.47, "asymmetry": 0.71, "isotope": "137Ba", "quadrupole_coupling_size_MHz": 36.9, "highest_NQR_line_MHz": 20.0}, "Cu1": {"Vzz_1e21_V_per_m2": 3.96, "asymmetry": 0.11, "Vzz_axis": "along b", "isotope": "63Cu", "quadrupole_coupling_size_MHz": 21.1, "highest_NQR_line_MHz": 10.6}, "Cu2": {"Vzz_1e21_V_per_m2": -1.42, "asymmetry": 0.6, "Vzz_axis": "at 37° to its shortest bond (to Cu)", "isotope": "63Cu", "quadrupole_coupling_size_MHz": 7.55, "highest_NQR_line_MHz": 3.99}, "In": {"Vzz_1e21_V_per_m2": -14.3, "asymmetry": 0.03, "isotope": "115In", "quadrupole_coupling_size_MHz": 267, "highest_NQR_line_MHz": 44.4}}}, "structure": {"cell": {"a": 4.204, "b": 6.734, "c": 10.957}, "sites": [["Ba", "2a", 0, 0, 0], ["Cu", "2d", 0.5, 0, 0.5], ["Cu", "8l", 0, 0.1739, 0.3863], ["In", "4j", 0.5, 0, 0.2588]], "relaxed_in": "r²SCAN", "starting_structure": "a guess, made by putting other elements into a known structure and scaling its cell"}, "ground_state": {"method": "r²SCAN", "program": "dft", "energy_above_hull_meV_per_atom": 237, "magnetic_order": "none"}, "notes_on_the_results": {"notes": ["By Löwdin's projections, Cu1's d orbitals hold 9.78 electrons, and dxy + dx²−y² − (dxz + dyz)/2 − dz² is −0.04, with z along the axis of Vzz; Cu2's d orbitals hold 9.78 electrons, and dxy + dx²−y² − (dxz + dyz)/2 − dz² is +0.01, with z along the axis of Vzz. These counts move charge from anions to cations, so they compare only between sites with like neighbours, and to about 0.03 electron. A positive imbalance makes Vzz more positive, but uneven p orbitals, which aren't counted, often outweigh it.", "At Ba and In, a coarser mesh of k-points may change the gradient by up to a quarter, or by 0.04 × 10²¹ V/m² where it is small."]}, "run_times": {"this_property": ["r²SCAN single point with electric field gradients, 2 runs (8 atoms): 18 s (1,296 k-points) and 23 s (2,560 k-points) on 16 vCPUs (AMD EPYC).", "r²SCAN single point (8 atoms, 648 k-points): 37 s on 4 vCPUs (AMD EPYC).", "Together these used 13 vCPU-minutes."]}}